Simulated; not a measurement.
{"formula": "BaYAgS3", "space_group": "Cmcm", "property": "dielectric response", "method": {"name": "r²SCAN perturbation theory, at 0 K", "program": "dft", "known_error": "In our tests against measurements, in r²SCAN, electronic permittivities over 5, in transition metals' compounds, were typically 16% too high (12 crystals), and static ones under 20 in those compounds were 13% off (10, mostly measured at room temperature)."}, "notes": ["The indices and the reflectance, at normal incidence, hold well below the gap and above the vibrations, and the polarisability is by Clausius and Mossotti's relation. A single permittivity is a mean over directions, and the single index and the reflectance follow from the mean electronic permittivity. The principal indices are listed lowest first, and the birefringence is their spread.", "Tensors have x along a and y in the plane of a and b, and a Born tensor is that of the atom at its site's listed position, with a row for each direction of the field. An element's sites are numbered in the structure's order.", "The listed frequencies are harmonic, at Γ and transverse, with each degenerate set given once. Stability away from Γ wasn't calculated.", "The remaining notes are on the crystal's structure and ground state.", "r²SCAN puts Cu's and Ag's filled d levels too high, so such a compound's gap is typically 0.6 to 1.1 eV too narrow, and can close."], "caution": "Some of these results are doubtful; see the notes after them.", "values": {"static_permittivity": 15.9, "electronic_permittivity": 5.81, "ionic_permittivity": 10.1, "refractive_index": 2.41, "principal_refractive_indices": [2.323, 2.446, 2.461], "birefringence": 0.138, "reflectance_below_the_gap": 0.171, "electronic_polarisability_Å3_per_formula_unit": 21.6, "static_permittivity_tensor": [[17.0, 0, 0], [0, 12.8, 0], [0, 0, 18.0]], "electronic_permittivity_tensor": [[6.06, 0, 0], [0, 5.4, 0], [0, 0, 5.99]], "born_charges_e": [{"site": "Ag", "mean": 0.49, "tensor": [[0.51, 0, 0], [0, 0.46, 0], [0, 0, 0.49]]}, {"site": "Ba", "mean": 2.92, "tensor": [[2.59, 0, 0], [0, 3.55, 0], [0, 0, 2.62]]}, {"site": "Y", "mean": 3.74, "tensor": [[4.46, 0, 0], [0, 2.48, -0.07], [0, -0.14, 4.27]]}, {"site": "S1", "mean": -2.37, "tensor": [[-2.15, 0, 0], [0, -2.0, 0], [0, 0, -2.94]]}, {"site": "S2", "mean": -2.39, "tensor": [[-2.71, 0, 0], [0, -2.24, 0.2], [0, 0.3, -2.22]]}], "infrared_active_frequencies_cm-1": [55, 76, 83, 91, 96, 110, 116, 158, 161, 185, 212, 222, 252, 258, 268, 282], "permittivity_that_each_adds": [0.91, 0.0, 0.11, 0.07, 0.78, 0.05, 1.49, 0.0, 3.39, 1.79, 0.47, 0.8, 0.09, 0.15, 0.01, 0.02], "other_optical_frequencies_cm-1": [53, 55, 72, 78, 79, 85, 101, 158, 179, 180, 200, 226, 232, 256, 264, 276, 289], "highest_polar_longitudinal_frequency_cm-1": 295}, "structure": {"cell": {"a": 4.131, "b": 13.728, "c": 10.35}, "sites": [["Ag", "4c", 0, 0.4682, 0.25], ["Ba", "4c", 0, 0.7462, 0.25], ["Y", "4a", 0, 0, 0], ["S", "4c", 0, 0.076, 0.25], ["S", "8f", 0, 0.3666, 0.05]], "relaxed_in": "r²SCAN", "starting_structure": "a calculated one from the Alexandria database"}, "ground_state": {"method": "r²SCAN", "program": "dft", "energy_above_hull_meV_per_atom": 0, "magnetic_order": "none"}, "notes_on_the_results": {"notes": ["The k-mesh may be coarse for the vibrations. It wasn't refined further, since a small error in their forces would change the static permittivity by under 4%.", "Of the 10.1 that the ions add to the mean permittivity, 3.39 comes from the vibration at 161 cm⁻¹ (kinetic energy 63% S and 34% Y), 1.79 from that at 185 cm⁻¹ (50% S and 49% Y) and 1.49 from that at 116 cm⁻¹ (59% Ba, 24% S and 17% Y). The lowest vibration that adds 0.1 or more is at 55 cm⁻¹ (57% Ba, 18% Ag and 16% Y), and adds 0.91. The polar vibrations' mean frequency, weighted by what each adds and taken over inverse squares, is 117 cm⁻¹.", "The lowest optical vibration's kinetic energy is 49% Ag and 44% Ba, and the highest one's 99% S.", "The structure's symmetry forbids piezoelectricity."]}, "run_times": {"this_property": ["r²SCAN DFPT Γ-point phonons, permittivity and Born charges with their ground state (12 atoms, 81 k-points, further k-points of its own for the field's response): 46 s on 16 vCPUs (AMD EPYC)."]}}